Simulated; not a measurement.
{"formula": "TlCoUSe3", "space_group": "Cmcm", "property": "refractive index and optical absorption", "method": {"name": "r²SCAN+rVV10 by independent particles, moved to HSE06's gap, without excitons, local fields, phonons or spin–orbit coupling", "program": "dft", "known_error": "We have no test on magnets, and in our tests on 54 other crystals with direct gaps over 1.2 eV, it missed the refractive index measured below the gap by 3% on average."}, "notes": ["Spin–orbit coupling, which is left out, splits a partly filled f shell, and may change the gap and this spectrum markedly.", "HSE06 can open a false gap in a magnetic chalcogenide, pnictide or intermetallic compound of V, Cr, Fe, Co or Ni that is really a metal, or make a real gap far too wide: in one of our tests three times the measured one.", "The onsets share the error of HSE06's gap. We have no test on such magnets, and in our tests on four magnetic dioxides of actinides HSE06 missed the measured gap by 0.3 eV on average.", "The remaining notes are on the crystal's structure and ground state.", "A partly filled 5f shell has several states in r²SCAN, and a calculation can end in one that is up to 0.1 eV per atom above the lowest, with another gap and another ranking of the magnetic orders.", "The ground state's moments on uranium are the spins alone, without the orbital moments that spin–orbit coupling brings. The real moments on uranium, and their order, may be quite different, or they may vanish.", "r²SCAN puts the filled 5f levels of uranium too high and the empty ones too low, so the real gap may be much wider than r²SCAN's.", "r²SCAN+rVV10 can choose the wrong magnetic order, or give one to a crystal that really has none.", "r²SCAN puts the magnetic metals Cr, Fe and Co too low in energy beside many of their compounds, so this crystal's energy above the hull may be too high."], "caution": "Some of these results are doubtful; see the notes after them.", "structure": {"cell": {"a": 4.01, "b": 14.476, "c": 10.674}, "sites": [["Tl", "4c", 0, 0.2572, 0.25], ["Co", "4c", 0, 0.5438, 0.25], ["U", "4a", 0, 0, 0], ["Se", "4c", 0, 0.9389, 0.25], ["Se", "8f", 0, 0.3663, 0.5611]], "relaxed_in": "r²SCAN+rVV10", "starting_structure": "a calculated one from the Alexandria database"}, "values": {"refractive_index_at_long_wavelengths": 2.92, "electronic_permittivity": 8.53, "refractive_index_at_589_nm": 3.47, "refractive_index_at_589_nm_by_polarisation": {"along a": 3.49, "along b": 3.03, "along c": 3.87}, "birefringence_at_long_wavelengths": 0.401, "birefringence_at_589_nm": 0.866, "abbe_number": null, "onset_of_direct_absorption_at_1_per_μm_eV": 1.78, "onset_above_band_gap_eV": 0.07, "onset_of_direct_absorption_at_10_per_μm_eV": 1.93, "direct_absorption_at_589_nm_per_μm": 10, "efficiency_of_an_ideal_solar_cell_0.5_μm_thick_by_direct_absorption_percent": 26.5}, "ground_state": {"method": "r²SCAN+rVV10", "program": "dft", "energy_above_hull_meV_per_atom": 8, "magnetic_order": "antiferromagnetic"}, "notes_on_the_results": {"notes": ["Every transition is moved up by 1.04 eV, which makes the least direct gap 1.71 eV, as in HSE06. That is also its band gap.", "The transition across r²SCAN+rVV10's least direct gap is forbidden or nearly so: its Kane energy 2|p|²/m is under 0.01 eV. The first transition at that point whose mean Kane energy is 1 eV or more lies 2.67 eV higher.", "The polarisations' onsets lie close together: their spread, from where one reaches 1 per μm to where all do, is 0.06 eV.", "Up to 9 eV, the mean ε₂, smoothed by 0.1 eV, has peaks of 4.4 at 2.2 eV and 9.9 at 5.7 eV.", "Light of 589 nm lies above the direct gap, so the index there is the real part of a complex one, which we haven't tested and which can change fast with the wavelength. The mean index doesn't rise from 656 nm to 486, where it is 3.70 and 3.25, so it has no Abbe number.", "Sunlight (AM1.5G) offers 22.1 mA/cm² above the band gap of 1.71 eV, of which a film 500 nm thick on a mirror, with no reflection at its front, absorbs 20.4. With only the radiative loss of a perfect absorber with that gap, a film's efficiency would be 26.5%. That is as uncertain as the absorption near the edge.", "The shift exceeds the gap that it corrects, so the strength of the absorption near the edge is uncertain. Where that absorption is strong, the index is uncertain too, even at long wavelengths. In a magnet one shift for all transitions is crude, and those within an ion's own shell, which colour many such crystals, are missing. Its magnetic order, with its orbitals, has less symmetry than the given structure, and so adds to any difference between polarisations. Domains, or warmth, would average that part out. With Tl and uranium, spin–orbit coupling could lower the edge by anything from almost nothing to about 1.2 eV, and no value from this spectrum is corrected for that. If p, d or f levels of Tl and uranium form a band edge, spin–orbit coupling mixes them, which can brighten a weak or forbidden transition, though not one that parity forbids. r²SCAN+rVV10 misplaces the f levels of uranium, so the transitions from or to them are unreliable.", "The order of its spins splits polarisations that the given structure makes alike, so the spread of the onsets is unsure, and the birefringence may owe something to that order.", "The remaining notes are on the crystal's structure and ground state.", "In its magnetic order, a distortion shifts atoms by up to 0.03 Å, which is averaged out in the structure that is given.", "The ground state's band edges weren't searched for again with spin–orbit coupling, so its gap with that may be too wide."]}, "run_times": {"this_property": ["HSE06 single point with band energies, 2 runs (24 atoms, 12 k-points, bands at 7 k-points, spin-polarised): 58 to 63 min each on 32 vCPUs (Intel Xeon).", "PBEsol+U single point, 2 runs (24 atoms, 4 k-points, spin-polarised): 48 s to 12 min each on 4 vCPUs (Intel Xeon).", "PBEsol+U search for the lowest filling of the orbitals (24 atoms, 4 k-points, spin-polarised, light settings): 24 min on 4 vCPUs (Intel Xeon).", "r²SCAN+rVV10 single point with independent-particle optics, with its SCF unconverged, 4 runs (24 atoms, 144 k-points, spin-polarised): from 12 min to 29 min (both of those: 1 k-point for the optics, 104 empty bands) on 16 vCPUs (Intel Xeon), summing to 84 min.", "r²SCAN+rVV10 single point with independent-particle optics, 2 runs (24 atoms, 144 k-points, spin-polarised): 46 min (1 k-point for the optics, 104 empty bands) and 2.2 h (180 empty bands, k·p interpolation between the k-points) on 32 vCPUs (Intel Xeon).", "Together these used 184 vCPU-hours."]}}